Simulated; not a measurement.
{"formula": "Ba2CaNpO6", "space_group": "P2_1/c", "property": "effective masses", "method": {"name": "r²SCAN without spin–orbit coupling or phonons, as the bare bands' conductivity masses, averaged over each edge's carriers at 300 K", "program": "The DFT code and BoltzTraP2 26.3.1"}, "notes": ["A carrier's mass is the harmonic mean over directions.", "The distance to the next band is the least at one k-point, among the states within 0.1 eV of the edge.", "A density-of-states mass is that of one band with both spins which would hold as many carriers.", "The moments are held in their order, which a real crystal may have lost at 300 K. Another order, even of nearly the same energy, can halve or double a heavy mass.", "Values are capped at 50 mₑ. A heavier mass is only rough, and the interpolation's noise can make it far too light.", "In reality an actinide's 5f bands are much changed by spin–orbit coupling and by correlation, which are left out, so the figures for any edge that is made of them are only a rough guide.", "Coordinates of k are in the reciprocal axes of the conventional cell.", "The remaining notes are on the crystal's structure and ground state.", "A partly filled 5f shell has several states in r²SCAN, and a calculation can end in one that is up to 0.1 eV per atom above the lowest, with another gap and another ranking of the magnetic orders.", "The ground state's moments on neptunium are the spins alone, without the orbital moments that spin–orbit coupling brings. The real moments on neptunium, and their order, may be quite different, or they may vanish.", "r²SCAN puts the filled 5f levels of neptunium too high and the empty ones too low, so the real gap may be much wider than r²SCAN's, as it was by 1.5 to 2 eV in our tests of three dioxides.", "With spin–orbit coupling a gap in r²SCAN is usually too narrow, so it needn't be nearer the real one than the gap without.", "r²SCAN can choose the wrong magnetic order, or give one to a crystal that really has none."], "caution": "Some of these results are doubtful; see the notes after them.", "values": {"electron_mass_mₑ": 13, "electron_masses_by_direction_mₑ": {"at 17° from the normal to the bc plane": 10, "at 17° from c": 14, "along b": 15}, "electron_density_of_states_mass_mₑ": 8.6, "effective_density_of_conduction_states_at_300_K_per_cm3": 6.4e+20, "conduction_bottom_at": "zone-boundary point k = (0.5, 0, 0)", "distance_to_the_next_conduction_band_of_its_spin_eV": 0.0, "distance_to_the_conduction_bottom_of_the_other_spin_eV": 0.09, "hole_mass_mₑ": "over 50", "hole_masses_by_direction_mₑ": {"at 19° from the normal to the bc plane": "over 50", "along b": "over 50", "at 19° from c": "over 50"}, "hole_density_of_states_mass_mₑ": 34, "effective_density_of_valence_states_at_300_K_per_cm3": 5.1e+21, "valence_top_at": "zone-boundary point k = (0.5, 0.5, 0)", "distance_to_the_next_valence_band_of_its_spin_eV": 0.0, "distance_to_the_valence_top_of_the_other_spin_eV": 0.69}, "structure": {"cell": {"a": 6.147, "b": 6.102, "c": 10.575, "beta": 125.37}, "sites": [["Ba", "4e", 0.2545, 0.0153, 0.7499], ["Ca", "2a", 0, 0, 0], ["Np", "2d", 0.5, 0, 0.5], ["O", "4e", 0.1985, 0.0098, 0.2654], ["O", "4e", 0.2806, 0.7164, 0.0346], ["O", "4e", 0.3225, 0.2432, 0.0368]], "relaxed_in": "r²SCAN", "starting_structure": "a calculated one from the Alexandria database"}, "ground_state": {"method": "r²SCAN", "program": "dft", "energy_above_hull_meV_per_atom": 0, "magnetic_order": "ferromagnetic", "kind_of_order_is_decided_in_this_method": false}, "notes_on_the_results": {"notes": ["The valence band comes within 0.02 eV of its top at the zone-boundary point k = (0.5, 0, 0) too.", "Holes, whose edge lies at the zone-boundary point k = (0.5, 0.5, 0): 1500 mₑ at 19° from the normal to the bc plane, 2000 along b and 3600 at 19° from c, with a harmonic mean of 2100. Their band comes within 0.02 eV of that edge at the zone-boundary point k = (0.5, 0, 0), where the gap counts as direct. Their density-of-states mass, that of one band with both spins which would hold as many carriers as all their valleys do, is 34.4 mₑ. Two bands of one spin meet at the edge, to within 5 meV. The other spin's edge lies about 0.69 eV lower.", "HSE06 puts the valence top at Γ, so the holes' masses may differ from these.", "The gap of these bands, 2.26 eV, is well under HSE06's, 4.21, so their edges may be other states than the real ones, or have other shapes.", "A check of the slopes at some points suggests that the interpolation makes the holes about 11% too heavy.", "The remaining notes are on the crystal's structure and ground state.", "The magnetic order is undecided, since the lowest states are too close to rank with confidence."], "on_the_method": {"known_error": "We have no test on magnets or on bands as narrow as its electrons' and holes', whose masses depend strongly on the functional, and whose real carriers often hop as small polarons."}}, "run_times": {"this_property": ["r²SCAN single point with band energies, 5 runs (20 atoms, 108 k-points, spin-polarised): from 23 s (bands at 48 k-points) to 3.3 min (bands at 320 k-points) on 16 vCPUs, summing to 8.7 min.", "BoltzTraP2, band interpolation and Boltzmann transport (20 atoms, 16 bands, 295 irreducible k-points): 6 s on 4 vCPUs (Intel Xeon).", "Together these used 2.3 vCPU-hours."]}}